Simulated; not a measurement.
{"step": "SiH2OH* → SiH2* + OH*", "face": "Ru(0001)", "about": "Part of a network of reactions for the thermal atomic layer deposition of Ru on itself. The slab was cut from the crystal at rev-vdW-DF2's lattice (a = 2.711, c = 4.276 Å), and is 6.4 Å thick, with its lowest 50% of atoms held. In rev-vdW-DF2's tests of this slab with Cl, CO and an adatom, a finer k-mesh than the energies' moved an energy of adsorption by up to 0.01 eV (0.5%), a wider cell (where the site was the same) by 0.01 eV (0.6%), and more held layers by 0.07 eV (3.3%), where the percentages are of those energies' mean size.", "method": "Plane-wave PAW DFT in our DFT code. rev-vdW-DF2 made the structures and vibrations, from starts that learned potentials proposed, and r²SCAN+rVV10, optB88-vdW and RPBE are single points on those structures. optB88-vdW is close kin to rev-vdW-DF2, so their agreement shows little, and RPBE has no dispersion, so it binds large fragments too weakly. A star marks what is adsorbed. Each fragment is alone in its cell on a clean face, where a film that grows is crowded and rough. Energies are electronic, with no zero-point energy unless they say so. The slab is Ru64, with its lowest 32 atoms held, in a cell of 1.02 nm² by 22.5 Å, with a dipole correction. Its k-mesh is 2×2 shifted for structures and 3×3 shifted for energies, which are extrapolated from a Gaussian smearing of 0.2 eV. Each energy had a search for lower electronic states. rev-vdW-DF2's also tested for a magnet, and the other methods have spin only where it found one. Wavenumbers are with the slab held still, so by the reduced mass the stretch of a bond to one of its atoms is too low, by up to about half where that atom is much the lighter. Reactants and products are each at their lowest found, and apart, from runs that aren't among those timed here. Atoms count as bonded within 1.22 times the sum of their covalent radii plus 0.1 Å, and hollows of different stacking aren't told apart.", "search": "The learned potential PET-MAD began 18 scans and 40 guesses with the bonds half made, and refined the lowest, which it also tried at 24 other places. Another learned potential climbed from 32 copies of the lowest tops. A second search began from a low pose of SiH2OH* that DFT had relaxed, and DFT also tried pulling that apart. DFT tried 3 of the lowest paths, and a lower one may exist. Moves between sites and conformers are taken to be faster than the step. One calculator jumped between all these structures, which is the likely cause of any warning on its trajectory's energy.", "known_errors": ["Against 15 barriers of small molecules on Ru, Rh, Ir and NiAl, derived from measurements (three are those of functionals that match molecular beams, one of them RPBE), the mean absolute error was 0.41 eV (46% of the mean size) in rev-vdW-DF2, 0.50 (55%) in r²SCAN+rVV10, 0.35 (39%) in optB88-vdW and 0.16 (18%) in RPBE. On average rev-vdW-DF2 put the 7 from the gas 0.56 eV (77%) too low, the 5 splittings on the surface 0.29 eV (31%) too low and the 3 recombinations 0.28 eV (22%) too high. In rev-vdW-DF2, 29 differences between them of over 0.2 eV (0.87 on average) were 58% off, and 86% had the right sign. So rev-vdW-DF2 missed our pass mark (0.2 eV and 25%, with differences under 50% off and 85% right in sign). RPBE met it. Trends between faces are barely tested. No measured case had a halogen, a precursor or a large ligand, or was on Mo or a silicide.", "A random 162 steps were searched again on PET-MAD alone, about three times as hard and from another seed. In rev-vdW-DF2 its top was over 0.1 eV lower (about 14% of a typical barrier) in 24, and that much higher in 11. Only 10 of the lower ones were converged saddles that lead to the products, and those were at most 0.5 eV lower.", "As a test of the program alone, VASP made r²SCAN+rVV10 single points on the same structures for 1099 steps of smaller fragments without spin. Its barriers differed from our DFT code's by a mean 0.004 eV (0.6% of their mean size), and by at most 0.03."], "outcome": "The top is a saddle that was converged on DFT's forces, with a negative curvature along its mode. DFT relaxations from its two sides gave the structures before and after it. Those could stop at 0.05 eV/Å, so either may be a shelf and no true minimum. The O–Si distance is already 2.51 Å in the minimum before this saddle, which is past what counts as a bond. DFT also followed that first stretch, and its top lies 0.01 eV lower in rev-vdW-DF2, though that is no converged saddle.", "top_above_the_reactants_eV": {"rev-vdW-DF2": 1.1, "r²SCAN+rVV10": 1.17, "optB88-vdW": 1.06, "RPBE": 1.34, "range": "0.28 eV, 24% of their mean size (0.11 eV without RPBE)"}, "reaction_energy_eV": {"rev-vdW-DF2": 0.63, "r²SCAN+rVV10": 0.67, "optB88-vdW": 0.61, "RPBE": 0.88, "range": "0.27 eV, 39% of their mean size (0.06 eV without RPBE)", "signs": "agree"}, "rates": {"about": "By transition-state theory, at kT/h over the highest in free energy of the top and the two sides, with no tunnelling, diffusion or count of equivalent paths. Where two fragments meet, a constant is per site, and is to be multiplied by both coverages. The adsorbate's atoms vibrate harmonically on a rigid slab, with imaginary modes and those under 50 cm⁻¹ raised to that, which understates the entropy of what is loosely bound.", "°C": [200, 300, 400], "forward": {"rev-vdW-DF2_zero_point_change_to_the_top_eV": 0.01, "rev-vdW-DF2_prefactor_over_the_top_at_300_°C_per_s": "7.8e+11", "log10_rate_constant_per_s": {"rev-vdW-DF2": [0.1, 2.2, 3.6], "r²SCAN+rVV10": [-0.6, 1.6, 3.1], "optB88-vdW": [0.5, 2.5, 3.9], "RPBE": [-2.4, 0.1, 1.8], "range": [2.9, 2.4, 2.1], "range_without_RPBE": [1.1, 0.9, 0.8]}}, "backward": {"rev-vdW-DF2_zero_point_change_to_the_top_eV": 0.0, "rev-vdW-DF2_prefactor_over_the_top_at_300_°C_per_s": "3.9e+12", "log10_rate_constant_per_s": {"rev-vdW-DF2": [7.6, 8.5, 9.1], "r²SCAN+rVV10": [7.4, 8.3, 8.9], "optB88-vdW": [7.7, 8.6, 9.2], "RPBE": [7.7, 8.5, 9.1], "range": [0.3, 0.3, 0.3], "range_without_RPBE": [0.3, 0.3, 0.3]}}}, "in_rev-vdW-DF2": {"apart": {"SiH2OH*": "Si to 3 Ru; H to 1 Ru (×2)", "OH*": "O to 3 Ru", "SiH2*": "Si to 3 Ru; H to 1 Ru"}, "along_the_path": {"before": {"eV_against_the_top_on_the_structures_mesh": -0.01, "parting_O1–Si3_Å": 2.51, "bonded": "O to 2 Ru; Si to 3 Ru; H to 1 Ru"}, "top": {"eV_against_the_top_on_the_structures_mesh": 0.0, "parting_O1–Si3_Å": 2.73, "bonded": "O to 2 Ru; Si to 3 Ru; H to 1 Ru"}, "after": {"eV_against_the_top_on_the_structures_mesh": -0.25, "parting_O1–Si3_Å": 3.08, "bonded": "O to 3 Ru; Si to 3 Ru; H to 1 Ru"}}, "at_the_top": {"bonds_to_the_slab_Å": {"O1–Ru(s)": [2.13, 2.19], "Si3–Ru(s)": [2.31, 2.38, 2.45], "H4–Ru(s)": [1.69]}, "own_bonds_Å": {"O1–H2": 0.98, "Si3–H4": 1.84, "Si3–H5": 1.5}, "bader_charge_e": -0.09, "bader_charges_e": {"O1": -1.05, "H2": 0.55, "Si3": 1.33, "H4": -0.31, "H5": -0.61}, "work_function_eV": {"clean": 5.3, "with_it": 4.88}, "d_band_centre_of_the_bonded_atoms_when_clean_eV": -1.46, "largest_move_of_a_slab_atom_Å": 0.18, "wavenumbers_cm-1": "77i 174 209 223 361 376 421 503 507 518 612 738 1720 2123 3531", "structure_Å": "O1 0.00 0.00 1.73; H2 -0.03 0.83 2.25; Si3 1.60 -2.21 1.77; H4 -0.12 -2.88 1.74; H5 1.56 -2.08 3.26; Ru(s) 1.48 -0.37 0.16; Ru(s) -1.22 -0.43 0.03; Ru(s) 2.95 -2.87 0.02; Ru(s) 0.08 -2.86 0.06"}}, "doubts": ["Some of these results are doubtful; see the notes after them."], "notes_on_the_results": {"doubts": ["SiH2OH* is 0.36 eV higher in rev-vdW-DF2 in the lowest pose found with no bond past the usual limit."]}, "run_times": ["a search for a fragment's poses with the learned potential PET-MAD (69 atoms): 216 s on 16 vCPUs (AMD EPYC).", "a search for a step's saddles with the learned potential PET-MAD, 2 runs (69 atoms): 799 to 1,104 s each on 16 vCPUs (AMD EPYC, Intel Xeon).", "rev-vdW-DF2 search for a saddle and its ends in our DFT code, with the learned potential PET-MAD choosing the steps, 5 runs (69 atoms): 402 to 919 s each on 16 vCPUs (AMD EPYC, Intel Xeon).", "rev-vdW-DF2 relaxation of a slab in our DFT code (64 atoms): 29 s on 16 vCPUs (AMD EPYC).", "rev-vdW-DF2 single point on a slab in our DFT code, with a search for lower electronic states, 3 runs (64 to 69 atoms): 16 to 310 s each on 16 vCPUs (AMD EPYC).", "r²SCAN+rVV10 single point on a slab in our DFT code, with a search for lower electronic states, 2 runs (64 to 69 atoms): 130 to 137 s each on 16 vCPUs (AMD EPYC).", "optB88-vdW single point on a slab in our DFT code, with a search for lower electronic states, 2 runs (64 to 69 atoms): 32 to 43 s each on 16 vCPUs (AMD EPYC).", "RPBE single point on a slab in our DFT code, with a search for lower electronic states, 2 runs (64 to 69 atoms): 24 to 50 s each on 16 vCPUs (AMD EPYC).", "searches for saddles and their ends with a learned potential, and not DFT (69 atoms): 18 s on one shared H100.", "rev-vdW-DF2 force constants of an adsorbate by finite differences in our DFT code (69 atoms): 402 s on 16 vCPUs (AMD EPYC)."]}